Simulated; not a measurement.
{"fragment": "CHCHCO", "formula": "C3H2O", "face": "Rh(211)", "about": "Part of a network of reactions for the thermal atomic layer deposition of Rh on itself. The slab was cut from the crystal at rev-vdW-DF2's lattice (a = 3.811 Å), and is 8.4 Å thick, with its lowest 50% of atoms held. It has (111) terraces three atoms wide, between (100) steps. In rev-vdW-DF2's tests of this slab with Cl, CO and an adatom, a finer k-mesh than the energies' moved an energy of adsorption by up to 0.02 eV (1.3%), a wider cell (where the site was the same) by 0.006 eV (0.4%), and more held layers by 0.03 eV (1.7%), where the percentages are of those energies' mean size. The clean slab has no moment in rev-vdW-DF2, but r²SCAN+rVV10 has a magnetic state that is 2 meV an atom lower, which isn't used.", "method": "Plane-wave PAW DFT. rev-vdW-DF2 made the structures and vibrations, from starts that learned potentials proposed, and r²SCAN+rVV10, optB88-vdW and RPBE are single points on those structures. optB88-vdW is close kin to rev-vdW-DF2, so their agreement shows little, and RPBE has no dispersion, so it binds large fragments too weakly. A star marks what is adsorbed. Each fragment is alone in its cell on a clean face, where a film that grows is crowded and rough. Energies are electronic, with no zero-point energy unless they say so. The slab is Rh72, with its lowest 36 atoms held, in a cell of 1.07 nm² by 25 Å, with a dipole correction. Its k-mesh is 2×2 shifted for structures and 3×3 for energies, which are extrapolated from a Gaussian smearing of 0.2 eV. Each energy had a search for lower electronic states. rev-vdW-DF2's also tested for a magnet, and the other methods have spin only where it found one. Free molecules and solids were relaxed in rev-vdW-DF2 too, in cells and meshes of their own, and each method has one cutoff for them and the slab. Atoms count as bonded within 1.22 times the sum of their covalent radii plus 0.1 Å, and hollows of different stacking aren't told apart. Wavenumbers are with the slab held still, so by the reduced mass the stretch of a bond to one of its atoms is too low, by up to about half where that atom is much the lighter.", "search": "The learned potential PET-MAD relaxed 112 starts, which were made by docking it at random sites. It then tried 64 changes to the lowest. Another learned potential relaxed 144 more starts. DFT relaxed 5 of the proposed structures.", "known_errors": ["Against 9 binding energies of H, O and small molecules on Ru, Rh and Ir, derived from measurements, the mean absolute error was 0.33 eV (29% of the mean size) in rev-vdW-DF2, 0.49 (43%) in r²SCAN+rVV10, 0.33 (29%) in optB88-vdW and 0.29 (25%) in RPBE. In rev-vdW-DF2, all of them were too strong. RPBE's error is mostly that of NH₃ and two alkanes, which it binds too weakly or not at all. In rev-vdW-DF2, 7 differences between them of over 0.2 eV (0.61 on average) were 25% off, and 100% had the right sign. So rev-vdW-DF2 missed our pass mark (0.2 eV and 25%, with differences under 50% off and 85% right in sign). Trends between faces are barely tested. No measured case had a halogen, a precursor or a large ligand, or was on Mo or a compound.", "A random 75 early fragments were searched again, about three times as hard and from another seed. In rev-vdW-DF2 that found a state over 0.1 eV lower (3% of a mean formation energy) in 6 of them, by at most 0.8 eV. The larger ones among them had had about 50 to 65 starts on PET-MAD, where later ones have 112."], "first_starts_that_became_something_else_on_PET-MAD": {"cyclo[C(O)CHCH]*": 3, "CCHCO* + H*": 1}, "formation_energy_eV": {"reaction": "3 CH4(g) + H2O(g) → CHCHCO* + 6 H2(g)", "rev-vdW-DF2": 2.95, "r²SCAN+rVV10": 3.19, "optB88-vdW": 2.94, "RPBE": 4.34, "range": "1.40 eV, 42% of their mean size (0.25 eV without RPBE)", "signs": "agree"}, "in_rev-vdW-DF2": {"bonded": "C to 2 Rh; C to 1 Rh (×2); O to 1 Rh", "bonds_to_the_slab_Å": {"C1–Rh(s)": [1.98, 2.15], "C3–Rh(s)": [2.24], "C5–Rh(s)": [2.0], "O6–Rh(s)": [2.12]}, "own_bonds_Å": {"C1–H2": 1.1, "C1–C3": 1.41, "C3–H4": 1.1, "C3–C5": 1.46, "C5–O6": 1.27}, "bader_charge_e": -0.57, "bader_charges_e": {"C1": -0.23, "H2": 0.06, "C3": -0.08, "H4": 0.07, "C5": 0.65, "O6": -1.03}, "work_function_eV": {"clean": 5.15, "with_it": 4.9}, "d_band_centre_of_the_bonded_atoms_when_clean_eV": -1.73, "largest_move_of_a_slab_atom_Å": 0.14, "wavenumbers_cm-1": "130 189 227 309 351 394 465 549 596 741 875 971 1143 1217 1321 1363 2955 2999", "poses_and_their_eV_above_it_on_the_structures_mesh": [["C to 2 Rh; C to 1 Rh (×2); O to 1 Rh", 0.0], ["C to 2 Rh (×2); C to 1 Rh; O to 1 Rh", 0.05], ["C to 2 Rh (×2); C to 1 Rh; O to 1 Rh", 0.09], ["C to 3 Rh; C to 1 Rh; C to 2 Rh; O to 2 Rh", 0.14], ["C to 2 Rh (×2); C to 1 Rh; O to 1 Rh", 0.23]], "structure_Å": "C1 0.00 0.00 1.50; H2 -0.57 -0.28 2.40; C3 1.40 0.06 1.68; H4 1.82 -0.22 2.66; C5 2.41 0.50 0.73; O6 3.60 0.72 1.14; Rh(s) 0.80 -1.43 0.12; Rh(s) -1.28 0.36 0.04; Rh(s) 2.18 0.39 -1.25; Rh(s) 4.63 1.22 -0.64"}, "run_times": ["a search for a fragment's poses with the learned potential PET-MAD (78 atoms): 615 s on 16 vCPUs (AMD EPYC).", "relaxations with a learned potential, and not DFT (78 atoms): 27 s on one shared H100.", "rev-vdW-DF2 relaxation of a slab, 6 runs (72 to 78 atoms): 34 to 318 s each on 16 vCPUs (AMD EPYC, Intel Xeon).", "rev-vdW-DF2 single point on a slab, with a search for lower electronic states, 4 runs (72 to 78 atoms): 25 to 1,089 s each on 16 vCPUs (AMD EPYC, Intel Xeon).", "r²SCAN+rVV10 single point on a slab, with a search for lower electronic states, 2 runs (72 to 78 atoms): 122 to 257 s each on 16 vCPUs (AMD EPYC).", "optB88-vdW single point on a slab, with a search for lower electronic states, 2 runs (72 to 78 atoms): 38 to 239 s each on 16 vCPUs (AMD EPYC, Intel Xeon).", "RPBE single point on a slab, with a search for lower electronic states, 2 runs (72 to 78 atoms): 29 to 51 s each on 16 vCPUs (AMD EPYC).", "rev-vdW-DF2 force constants of an adsorbate by finite differences in the DFT code (78 atoms): 1,067 s on 16 vCPUs (Intel Xeon)."]}